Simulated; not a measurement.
{"formula": "CsLu7S11", "space_group": "Cmce", "property": "relaxed structure and ground state", "method": {"name": "r²SCAN+D3", "program": "dft", "in_general": "The crystal is relaxed with density functional theory in a plane-wave PAW code, using r²SCAN+D3, with spin. That is r²SCAN, a meta-GGA functional, with the D3(BJ) correction for dispersion forces. DFT starts from a learned potential's guess (PET-MAD or PET-OMat) where that lies near the starting structure, and from the starting structure too where the guess goes far. A few collinear magnetic orders are tried wherever a moment survives, and the relaxation keeps the starting symmetry unless such an order lowers it. All this is at 0 K, for perfectly ordered crystals, without zero-point energy, spin–orbit coupling or a Hubbard U. D3 adds an attraction between pairs of atoms, whose strength goes by their elements and their numbers of neighbours. It is used with Becke–Johnson damping and without its three-body term. D4 has one, but its pair terms differ too, since they depend on charges and have other fitted numbers. In the binding between layers, chains or molecules, that difference outweighed the triples in about half of 38 crystals that we compared. For some elements the pairs' strength can change abruptly with the number of neighbours, which put steps of up to 75 meV per atom in the energies of their measured crystals as we scaled the cells. Such steps turned up with Cr, Mn, Fe, Co, Ni, Ge, Mo, Tc, Ru, Pd, In, Sn, W, Re, Tl and Pb, though seldom with some of them."}, "structure": {"cell": {"a": 15.158, "b": 13.291, "c": 18.696}, "sites": [["Cs", "8f", 0, 0.0884, 0.092], ["Lu", "8c", 0.25, 0.25, 0], ["Lu", "8d", 0.3765, 0, 0], ["Lu", "8f", 0, 0.0965, 0.6755], ["Lu", "16g", 0.127, 0.1742, 0.3268], ["Lu", "16g", 0.2433, 0.0797, 0.8409], ["S", "8e", 0.25, 0.2628, 0.25], ["S", "8f", 0, 0.0741, 0.4097], ["S", "8f", 0, 0.2376, 0.2464], ["S", "16g", 0.1263, 0.1611, 0.5824], ["S", "16g", 0.1278, 0.1728, 0.9165], ["S", "16g", 0.1294, 0.0021, 0.7453], ["S", "16g", 0.2445, 0.0861, 0.4175]], "relaxed_in": "r²SCAN+D3", "starting_structure": "a measured one from the Crystallography Open Database", "before_relaxation": {"space_group": "Cmce", "cell": {"a": 15.228, "b": 13.357, "c": 18.777}, "sites": [["Cs", "8f", 0, 0.0896, 0.0911], ["Lu", "8c", 0.25, 0.25, 0], ["Lu", "8d", 0.3768, 0, 0], ["Lu", "8f", 0, 0.0969, 0.6758], ["Lu", "16g", 0.1271, 0.1743, 0.3265], ["Lu", "16g", 0.2432, 0.0795, 0.8411], ["S", "8e", 0.25, 0.2638, 0.25], ["S", "8f", 0, 0.0742, 0.4089], ["S", "8f", 0, 0.2363, 0.246], ["S", "16g", 0.1264, 0.1603, 0.5821], ["S", "16g", 0.1277, 0.1727, 0.9165], ["S", "16g", 0.1295, 0.0023, 0.7449], ["S", "16g", 0.2438, 0.0862, 0.4177]]}}, "values": {"volume_Å3_per_atom": 24.78, "density_g_per_cm3": 6.03, "formation_energy_eV_per_atom": -2.323, "band_gap_eV": 2.19, "least_direct_gap_eV": 2.28, "magnetic_order": "none"}, "measured": ["Measured at an unlisted temperature: a = 15.228 Å, b = 13.357 Å and c = 18.777 Å (Lin et al., Inorganic Chemistry, 2012; COD 4328906). The relaxed volume is 1.4% smaller. In the measured cell, the relaxed fractional coordinates put every atom within 0.03 Å of its measured place."], "notes_on_the_results": {"notes": ["Relaxed CsLu₇S₁₁: space group Cmce, 76 atoms in the primitive cell, 24.78 Å³ per atom, 6.03 g/cm³", "Neighbours: Cs has 11 S at 3.50 to 3.98 Å. Lu1, Lu2, Lu3 and Lu4 have 6 S at 2.57 to 2.81 Å [LuS₆ octahedron, angles 83 to 99°]. Lu5 has 6 S at 2.57 to 2.72 Å [LuS₆ octahedron, angles 84 to 99°]. S1 has 4 Lu (2 at 2.63 and 2 at 2.70 Å). S2 has 5 Lu (2 at 2.71, 1 at 2.77 and 2 at 2.81 Å). S3 has 3 Lu (1 at 2.57 and 2 at 2.58 Å) and 1 Cs at 3.50 Å. S4, S6 and S7 have 4 Lu at 2.63 to 2.73 Å and 1 Cs at 3.81 to 3.88 Å. S5 has 3 Lu (1 at 2.57, 1 at 2.63 and 1 at 2.64 Å) and 2 Cs at 3.97 and 3.98 Å. The shortest Lu–Lu distance is 3.41 Å.", "Formation energy: −2.323 eV per atom, from bcc Cs (space group Im-3m), hcp Lu (space group P6_3/mmc, ferromagnetic in r²SCAN+D3, unlike the real metal; the moments lower it by about 25 meV per atom) and orthorhombic S₈ (space group Fddd).", "Magnetism: no moments survive from a start with parallel spins.", "Band gap (r²SCAN+D3): 2.19 eV, indirect, from Γ to the zone-boundary point k = (1, 0, 0). The least direct gap is 2.28 eV, at the zone-boundary point k = (1, 0, 0). Here k is in the reciprocal axes of the conventional cell."]}, "run_times": {"this_calculation": ["The learned potential PET-MAD, first guess at the structure, which DFT may not use (76 atoms): 10 s on 4 vCPUs (Intel Xeon).", "r²SCAN+D3 single point, 2 runs (76 atoms): 63 s (8 k-points, spin-polarised) and 90 s (32 k-points) on 16 vCPUs (Intel Xeon).", "r²SCAN+D3 relaxation (76 atoms, 8 k-points, 6 steps): 88 s on 16 vCPUs (Intel Xeon).", "r²SCAN+D3 single point with band energies, 2 runs (76 atoms, 8 k-points): 57 s (bands at 8 k-points) and 2.0 min (bands at 12 k-points) on 16 vCPUs (Intel Xeon).", "s-dftd3, D3 dispersion energies at several volumes (76 atoms): 1 s on 4 vCPUs (Intel Xeon).", "Together these used 1.9 vCPU-hours."]}}